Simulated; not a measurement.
{"formula": "Mg3CoAl3Si2", "space_group": "P-62m", "property": "plasma frequency and Fermi velocity", "method": {"name": "r²SCAN", "program": "The DFT code and BoltzTraP2 26.3.1", "known_error": "In our tests on 28 metals, its plasma frequencies missed the measured ones by 13% in the median and were mostly too high, most of all in the magnets Fe and FeSn, at 1.7 and 2.6 times the measured."}, "notes": ["BoltzTraP2 interpolated the bands from 140 irreducible k-points. The sums over the Fermi surface are at 300 K, without spin–orbit coupling. The plasma frequency is Drude's, unscreened. All electrons are taken to have one mean free path λ, which isn't calculated. Correlations that make electrons heavier are left out.", "The remaining notes are on the crystal's structure and ground state.", "r²SCAN puts the magnetic metals Cr, Fe and Co too low in energy beside many of their compounds, so one that has been made can seem unstable, most of all where that element is among its competing phases."], "structure": {"cell": {"a": 6.882, "c": 3.567}, "sites": [["Mg", "3f", 0.3878, 0, 0], ["Co", "1a", 0, 0, 0], ["Al", "3g", 0.7592, 0, 0.5], ["Si", "2d", "1/3", "2/3", 0.5]], "relaxed_in": "r²SCAN", "starting_structure": "a calculated one from the Alexandria database"}, "values": {"plasma_frequency_eV": 4.62, "rms_fermi_velocity_1e5_m_per_s": 7.77, "resistivity_times_mean_free_path_1e-16_ohm_m2": 19.1, "lowest_plasma_frequency_eV": 2.79, "highest_plasma_frequency_eV": 6.95, "resistivity_times_mean_free_path_along_best_axis_1e-16_ohm_m2": 9.22, "resistivity_times_mean_free_path_along_worst_axis_1e-16_ohm_m2": 41.4}, "ground_state": {"method": "r²SCAN", "program": "dft", "energy_above_hull_meV_per_atom": 119, "magnetic_order": "none"}, "notes_on_the_results": {"notes": ["The plasma frequency is 2.79 eV in the ab plane and 6.95 along c, with a root mean square of 4.62. On their own k-mesh, these sums have 0.22 states per eV and atom at the Fermi level.", "The resistivity times λ is 41.4 × 10⁻¹⁶ Ω m² in the ab plane and 9.22 along c, with a harmonic mean of 19.1."]}, "run_times": {"this_property": ["r²SCAN single point with band energies, 2 runs (9 atoms, 396 k-points): 21 s (bands at 56 k-points) and 26 s (bands at 140 k-points) on 4 vCPUs (Intel Xeon).", "r²SCAN single point with band energies (9 atoms, 396 k-points, bands at 320 k-points): 8 s on 16 vCPUs (AMD EPYC).", "BoltzTraP2, band interpolation and Boltzmann transport, 2 runs (9 atoms, 5 bands): 8 s (56 irreducible k-points) and 9 s (140 irreducible k-points) on 4 vCPUs (AMD EPYC).", "Together these used 6.4 vCPU-minutes."]}}